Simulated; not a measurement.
{"formula": "Cd2Ta2O7", "space_group": "Fd-3m", "property": "dielectric response", "method": {"name": "r²SCAN perturbation theory, at 0 K", "program": "dft", "known_error": "In our tests against measurements, in r²SCAN, electronic permittivities over 5, in transition metals' compounds, were typically 16% too high (12 crystals), and static ones over 40 were from 6 to 130% too high, the largest worst (8, mostly measured at room temperature)."}, "notes": ["The indices and the reflectance, at normal incidence, hold well below the gap and above the vibrations, and the polarisability is by Clausius and Mossotti's relation.", "Tensors have x along a and y in the plane of a and b, and a Born tensor is that of the atom at its site's listed position, with a row for each direction of the field. An element's sites are numbered in the structure's order.", "The listed frequencies are harmonic, at Γ and transverse, with each degenerate set given once. Stability away from Γ wasn't calculated.", "The values leave out spin–orbit coupling.", "The remaining notes are on the crystal's structure and ground state.", "The gap in r²SCAN is typically 20 to 30% too narrow, by our tests."], "structure": {"origin_choice": 2, "cell": {"a": 10.391}, "sites": [["Cd", "16c", 0, 0, 0], ["Ta", "16d", 0.5, 0.5, 0.5], ["O", "8a", 0.125, 0.125, 0.125], ["O", "48f", 0.4321, 0.125, 0.125]], "relaxed_in": "r²SCAN", "starting_structure": "a measured one from the Crystallography Open Database"}, "values": {"static_permittivity": 119, "electronic_permittivity": 5.15, "ionic_permittivity": 114, "refractive_index": 2.27, "principal_refractive_indices": [2.27, 2.27, 2.27], "birefringence": 0.0, "reflectance_below_the_gap": 0.151, "electronic_polarisability_Å3_per_formula_unit": 19.4, "static_permittivity_tensor": [[119, 0, 0], [0, 119, 0], [0, 0, 119]], "electronic_permittivity_tensor": [[5.15, 0, 0], [0, 5.15, 0], [0, 0, 5.15]], "born_charges_e": [{"site": "Cd", "mean": 2.53, "tensor": [[2.53, 0.05, 0.05], [0.05, 2.53, 0.05], [0.05, 0.05, 2.53]]}, {"site": "Ta", "mean": 7.87, "tensor": [[7.87, 0.38, 0.38], [0.38, 7.87, 0.38], [0.38, 0.38, 7.87]]}, {"site": "O1", "mean": -1.96}, {"site": "O2", "mean": -3.14, "tensor": [[-2.23, 0, 0], [0, -3.6, -2.09], [0, -2.09, -3.6]]}], "infrared_active_frequencies_cm-1": [65, 78, 126, 243, 311, 396, 545], "permittivity_that_each_adds": [10.3, 78.4, 14.7, 0.43, 7.47, 0.21, 1.92], "other_optical_frequencies_cm-1": [42, 65, 69, 131, 196, 215, 217, 266, 289, 326, 338, 364, 398, 461, 513, 609, 675, 921], "highest_polar_longitudinal_frequency_cm-1": 751}, "ground_state": {"method": "r²SCAN", "program": "dft", "energy_above_hull_meV_per_atom": 0, "magnetic_order": "none"}, "notes_on_the_results": {"notes": ["Of the 114 that the ions add to the mean permittivity, 78.4 comes from the vibration at 78 cm⁻¹ (kinetic energy 44% Cd, 31% O and 26% Ta), 14.7 from that at 126 cm⁻¹ (47% Cd, 32% Ta and 21% O) and 10.3 from that at 65 cm⁻¹ (64% Cd and 26% Ta). The polar vibrations' mean frequency, weighted by what each adds and taken over inverse squares, is 83 cm⁻¹.", "The lowest optical vibration's kinetic energy is 58% Ta and 42% Cd, and the highest one's 100% O.", "The structure's symmetry forbids piezoelectricity."]}, "run_times": {"this_property": ["r²SCAN DFPT Γ-point phonons, permittivity and Born charges with their ground state (22 atoms, 3×3×3 k-mesh, further k-points of its own for the field's response): 65 s on 4 vCPUs (Intel Xeon 6975P-C).", "r²SCAN DFPT Γ-point phonons with their ground state (22 atoms, 5×5×5 k-mesh): 2.7 min on 4 vCPUs (Intel Xeon 6975P-C).", "Together these used 15 vCPU-minutes."]}}